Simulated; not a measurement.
{"formula": "K2Cu2GeS4", "space_group": "P2/c", "property": "Seebeck coefficient against doping and temperature", "of": {"carriers": "holes"}, "method": {"name": "Boltzmann equation at a constant relaxation time, on HSE06's bands with spin–orbit coupling, as our own script fitted them to its levels and r²SCAN's", "program": "The DFT code and BoltzTraP2 26.3.1", "known_error": "In our only tests with gaps over 1 eV in r²SCAN, on three oxides and TiCoSb, whose gaps reach 2.2 eV, it fell short of all 14 measured coefficients, typically by a third."}, "notes": ["BoltzTraP2 interpolated the bands from 225 k-points that symmetry leaves distinct, and misses further points near the edges by about 2 meV.", "Each mass is that of one parabolic band with as many holes and the same conductivity or Seebeck coefficient.", "The values without an axis are for grains of all orientations side by side. In so low a symmetry the axes are the conductivity's principal ones, which are found anew at each doping and temperature.", "While one sign of carrier conducts, the coefficient depends on how the relaxation time changes with energy, and not on its length. The second set of values has scattering in proportion to the density of states, which in doped crystals missed measurements by more, nearly always falling short, and sometimes had the wrong sign.", "Doping only moves the Fermi level in the static crystal's bands, which is crude at 10²¹ per cm³. Phonon drag and polarons are left out, and whether the crystal can be so doped or so heated isn't calculated.", "The remaining notes are on the crystal's structure and ground state.", "r²SCAN puts Cu's and Ag's filled d levels too high, so such a compound's gap is typically 0.6 to 1.1 eV too narrow, and can close."], "caution": "Some of these results are doubtful; see the notes after them.", "values": {"net_doping_per_cm3": [1e+18, 1e+19, 1e+20, 1e+21], "seebeck_coefficient_microvolt_per_K": {"300 K": [726, 528, 332, 148], "600 K": [786, 588, 389, 191], "900 K": [809, 610, 412, 211]}, "seebeck_coefficient_with_scattering_by_density_of_states_microvolt_per_K": {"300 K": [668, 470, 275, 109], "600 K": [768, 570, 372, 184], "900 K": [803, 605, 407, 210]}, "seebeck_coefficient_by_axis_microvolt_per_K": {"best conducting": {"300 K": [724, 526, 330, 146], "600 K": [784, 585, 387, 188], "900 K": [804, 606, 407, 206]}, "second": {"300 K": [725, 527, 330, 148], "600 K": [786, 588, 390, 191], "900 K": [810, 612, 413, 213]}, "third": {"300 K": [748, 550, 354, 168], "600 K": [804, 605, 407, 207], "900 K": [826, 628, 429, 229]}}, "conductivity_over_relaxation_time_1e18_per_ohm_m_s": {"300 K": [0.012, 0.12, 1.2, 11], "600 K": [0.0087, 0.087, 0.86, 7.9], "900 K": [0.0067, 0.067, 0.66, 6.2]}, "conductivity_over_relaxation_time_by_axis_1e18_per_ohm_m_s": {"best conducting": {"300 K": [0.02, 0.2, 1.9, 17], "600 K": [0.014, 0.14, 1.3, 12], "900 K": [0.01, 0.1, 1.0, 9.5]}, "second": {"300 K": [0.015, 0.15, 1.5, 13], "600 K": [0.011, 0.11, 1.1, 9.6], "900 K": [0.0082, 0.082, 0.81, 7.6]}, "third": {"300 K": [0.0023, 0.023, 0.23, 2.2], "600 K": [0.0019, 0.019, 0.19, 1.8], "900 K": [0.0016, 0.016, 0.16, 1.5]}}, "fermi_level_below_the_valence_band_top_eV": {"300 K": [-0.16, -0.1, -0.04, 0.03], "600 K": [-0.38, -0.26, -0.14, -0.01], "900 K": [-0.61, -0.43, -0.25, -0.06]}, "conductivity_mass_in_electron_masses": {"300 K": [2.3, 2.3, 2.3, 2.6], "600 K": [3.2, 3.2, 3.3, 3.6], "900 K": [4.2, 4.2, 4.2, 4.6]}, "seebeck_mass_in_electron_masses": {"300 K": [6.1, 6.1, 6.1, 6.0], "600 K": [4.8, 4.8, 4.8, 4.4], "900 K": [3.8, 3.8, 3.8, 3.5]}, "highest_power_factor_over_relaxation_time_1e10_W_per_m_K2_s": {"300 K": 24, "600 K": 29, "900 K": 27}, "doping_at_that_power_factor_per_cm3": {"300 K": 8e+20, "600 K": 1e+21, "900 K": 1e+21}, "seebeck_coefficient_at_that_power_factor_microvolt_per_K": {"300 K": 168, "600 K": 194, "900 K": 211}, "gap_of_these_bands_eV": 2.6}, "structure": {"cell": {"a": 7.082, "b": 5.337, "c": 11.118, "beta": 112.91}, "sites": [["K", "2a", 0, 0, 0], ["K", "2e", 0, 0.4742, 0.25], ["Cu", "4g", 0.5009, 0.2474, 0.028], ["Ge", "2f", 0.5, 0.7472, 0.25], ["S", "4g", 0.2955, 0.0313, 0.821], ["S", "4g", 0.2967, 0.4749, 0.5775]], "relaxed_in": "r²SCAN", "starting_structure": "a calculated one from the Open Quantum Materials Database"}, "ground_state": {"method": "r²SCAN", "program": "dft", "energy_above_hull_meV_per_atom": 8, "magnetic_order": "none"}, "notes_on_the_results": {"notes": ["The bands are r²SCAN's, corrected by a fit to HSE06's own levels at 36 k-points. Near the edges the fit misses a point that is left out of it by about 7 meV, on average.", "The bands have a gap of 2.60 eV, against a gap of 1.69 eV in r²SCAN with spin–orbit coupling.", "Within 0.3 eV of their top, the valence bands have maxima at a point near k = (0.3, 0.28, −0.44) (2 valleys), at a point near k = (0.5, 0.26, −0.5) (2 valleys, 0.04 eV lower), at Γ (one valley, 0.08 eV lower), at a point near k = (0.33, 0.5, −0.11) (2 valleys, 0.15 eV lower) and further off at other points. Here k is in the reciprocal axes of the conventional cell. Near the valence band's top the fit misses one of HSE06's own levels by 31 meV, so a valley there may be only the fit's, and the holes' masses and coefficients may be well off. Valleys with a barrier of under 15 meV between them count as one.", "The highest power factor is sought among the dopings of 10¹⁷ to 10²¹ per cm³ that give the coefficient the carriers' own sign, and leave the Fermi level within 0.5 eV of the gap. At 900 K it is still rising at one of those limits."]}, "run_times": {"this_property": ["r²SCAN+SOC single point with band energies, 7 runs (18 atoms, 32 k-points): from 28 s (bands at 5 k-points) to 97 s (bands at 39 k-points) on 16 vCPUs, summing to 6.9 min.", "Gaussian-process model of a hybrid's correction to the bands, 3 runs: 1 to 2 s each on 4 vCPUs (Intel Xeon), summing to 5 s.", "HSE06+SOC single point with band energies, 4 runs (18 atoms, 12 k-points, light settings): from 48 s (bands at 6 k-points) to 79 s (bands at 9 k-points) on 32 vCPUs (AMD EPYC), summing to 4.4 min.", "BoltzTraP2, band interpolation and Boltzmann transport (18 atoms, 11 bands, 225 irreducible k-points): 5 s on 4 vCPUs (Intel Xeon).", "BoltzTraP2, band interpolation and search for valleys (18 atoms, 11 bands, 225 irreducible k-points): 4 s on 4 vCPUs (Intel Xeon).", "Together these used 4.2 vCPU-hours."]}}